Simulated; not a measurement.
{"formula": "ThTe2I2", "space_group": "C2/m", "property": "one free layer's structure and bands, and the energy to peel it off the crystal", "method": {"name": "r²SCAN+rVV10, with HSE06 for the gap that is marked so", "program": "dft", "known_error": "In our tests its exfoliation energies lay within the wide scatter of measurements for three crystals and 35% under the one measurement for a fourth, the gaps of 11 monolayers were on average a fifth narrower than tunnelling spectra give on a substrate (which itself narrows them), and the ionisation energies of three dichalcogenides were within 0.15 eV of the usual values on a substrate, so that with the narrow gaps their affinities came out 0.4 to 0.6 eV too large, while wide-gap BN's ionisation energy was 1.5 eV too small. Those tests were all without HSE06."}, "notes": ["Here k is in the reciprocal vectors of the layer's cell.", "The layer's other figures leave out spin–orbit coupling.", "The shortest contact between the crystal's layers is Te–Te.", "The layer was relaxed with about 14 Å of vacuum between its images, keeping its symmetry, and wasn't tested for distortions or unstable vibrations. Its cell is converged to about 0.3% by its stress, with any steps made between relaxations in fixed cells.", "The space group and the ground state are the bulk crystal's, as are the sizes of the errors in the later notes, though their warnings about the method hold for the layer too."], "caution": "Some of these results are doubtful; see the notes after them.", "values": {"exfoliation_energy_meV_per_Å2": 14.0, "exfoliation_energy_meV_per_atom": 77, "layer_band_gap_eV": 1.76, "layer_gap_is_direct": null, "layer_least_direct_gap_eV": 1.77, "layer_least_direct_gap_at": "a point near k = (0.5, −0.25)", "layer_band_gap_hse06_eV": 2.23, "layer_band_gap_with_spin_orbit_eV": 1.65, "layer_ionisation_energy_eV": 5.75, "layer_electron_affinity_eV": 3.99, "layer_magnetic_order": "none", "layer_thickness_between_outermost_nuclei_Å": 4.94, "layer_strain_when_freed_percent": {"least": -0.8, "greatest": 1.1}, "layer_spacing_in_the_crystal_Å": 7.26, "shortest_contact_between_layers_Å": 3.69}, "structure": {"free_layer": {"layer_group_in_its_standard_setting": "c2/m11", "cell": {"a": 7.746, "b": 8.13, "gamma": 118.45}, "columns": ["element", "x", "y", "height_Å"], "atoms": [["Th", 0.1434, 0.2867, 0.0], ["Th", 0.8566, 0.7133, 0.0], ["Te", 0.0162, 0.0, -2.472], ["Te", 0.2983, 0.0, -0.831], ["Te", 0.7017, 0.0, 0.831], ["Te", 0.9838, 0.0, 2.472], ["I", 0.4754, 0.582, -1.886], ["I", 0.8933, 0.418, -1.886], ["I", 0.1066, 0.582, 1.886], ["I", 0.5246, 0.418, 1.886]], "relaxed_in": "r²SCAN+rVV10"}, "bulk_crystal": {"cell": {"a": 7.665, "b": 14.416, "c": 7.758, "beta": 110.69}, "sites": [["Th", "4g", 0, 0.1422, 0], ["Te", "4i", 0.1324, 0, 0.3424], ["Te", "4i", 0.3438, 0, 0.1214], ["I", "8j", 0.2294, 0.2081, 0.7451]], "relaxed_in": "r²SCAN+rVV10", "starting_structure": "a measured one from the Crystallography Open Database"}}, "ground_state": {"method": "r²SCAN+rVV10", "program": "dft", "energy_above_hull_meV_per_atom": 0, "magnetic_order": "none"}, "notes_on_the_results": {"notes": ["The layer's gap comes out indirect, with its valence top at k = (0.5, 0) and its conduction bottom at a point near k = (0.52, −0.26), but by under 0.1 eV, too little for the method to settle.", "In HSE06, by the DFT code, at the same positions and without spin–orbit coupling, the layer's gap is 2.23 eV, direct or nearly so. The crystal's gap in HSE06 is 1.43 eV.", "In the DFT code's r²SCAN+rVV10, the layer's gap is 1.65 eV with spin–orbit coupling and 1.76 eV without.", "The remaining notes are on the crystal's structure and ground state.", "At its size, the gap in r²SCAN+rVV10 is typically 20 to 40% too narrow, by our tests, and can be under half the real one."]}, "run_times": {"this_property": ["r²SCAN+rVV10 single point, 8 runs (10 atoms): from 18 s to 22 s (both of those: 80 k-points) on 4 vCPUs (AMD EPYC), summing to 2.6 min.", "r²SCAN+rVV10 single point, 6 runs (10 atoms, 80 k-points): 8 to 15 s each on 16 vCPUs (AMD EPYC), summing to 71 s.", "r²SCAN+rVV10 relaxation in a fixed cell, 4 runs (10 atoms, 16 k-points, cell with vacuum): from 13 s to 26 s (both of those: 5 steps) on 16 vCPUs (AMD EPYC), summing to 69 s.", "r²SCAN+rVV10 single point with band energies, 6 runs (10 atoms, 9 k-points, cell with vacuum): from 16 s (bands at 32 k-points) to 32 s (bands at 36 k-points) on 16 vCPUs (AMD EPYC), summing to 2.1 min.", "HSE06 single point with band energies (10 atoms, 9 k-points, bands at 5 k-points, cell with vacuum): 39 s on 32 vCPUs (AMD EPYC).", "HSE06 single point with band energies (10 atoms, 36 k-points, bands at 2 k-points): 38 s on 16 vCPUs (AMD EPYC).", "r²SCAN+rVV10+SOC single point with band energies, 2 runs (10 atoms, 9 k-points, cell with vacuum): 29 s (bands at 14 k-points) and 86 s (with a search for the band edges over many further k-points) on 16 vCPUs (AMD EPYC).", "Together these used 2.4 vCPU-hours."]}}